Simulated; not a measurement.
{"formula": "Rb2Pt3CmS6", "space_group": "Fmmm", "property": "relaxed structure and formation energy", "method": {"name": "r²SCAN+rVV10", "program": "dft", "known_error": "On compounds of Pa to Cm in our tests, with or without rVV10, it missed over 50 measured formation enthalpies by 0.07 to 0.08 eV per atom and 147 volumes by 2.2% on average."}, "notes": ["DFT took every step of the relaxation. No distortion of lower symmetry was looked for, except any that an order of spins or orbitals brings, so the crystal may be unstable against one.", "The values with spin–orbit coupling rest on a further run, with no atom moved and the spins started along c. All the others leave it out. With Pa to Cm we haven't tested the coupling's effect on the formation energy against measurement, and it can differ much between functionals and between programs.", "The hull is built from a list of measured and predicted phases of these elements, in the same method. Most of those were relaxed by a learned potential and then loosely by DFT, which in a few left the potential's cell as it was.", "In our tests the cohesive energies of 22 transition metals missed by 0.4 eV per atom on average, and a compound carries its elements' errors in proportion.", "In our tests the cohesive energies of Th to Cm missed by up to 1 eV per atom.", "The density takes Cm's mass number as 247.", "A label such as Rb1 counts that element's sites, in the structure's order.", "Our list of phases has no other structure of this formula, so none was compared.", "Nearly all the compounds of Cm from which the hull is built are copies of like elements' compounds, so a missing competing phase is likelier than usual.", "Curium has no stable isotope, so this crystal is radioactive."], "caution": "Some of these results are doubtful; see the notes after them.", "structure": {"cell": {"a": 9.856, "b": 14.081, "c": 17.087}, "sites": [["Rb", "8f", 0.25, 0.25, 0.25], ["Rb", "8h", 0, 0.2011, 0], ["Pt", "8g", 0.3264, 0, 0], ["Pt", "16n", 0.1627, 0, 0.1571], ["Cm", "8i", 0, 0, 0.3304], ["S", "16m", 0, 0.1122, 0.1949], ["S", "32p", 0.1943, 0.1133, 0.401]], "relaxed_in": "r²SCAN+rVV10", "before_relaxation": {"source": "a guess, made by putting other elements into another crystal's structure, with its cell estimated from like compounds, by learned potentials and a fit to DFT's volumes", "space_group": "Fmmm", "cell": {"a": 9.871, "b": 14.675, "c": 17.133}, "sites": [["Rb", "8f", 0.25, 0.25, 0.25], ["Rb", "8h", 0, 0.184, 0], ["Pt", "8g", 0.3273, 0, 0], ["Pt", "16n", 0.1628, 0, 0.1581], ["Cm", "8i", 0, 0, 0.3304], ["S", "16m", 0, 0.1084, 0.1975], ["S", "32p", 0.1926, 0.1088, 0.4]]}}, "values": {"formation_energy_eV_per_atom": -1.126, "energy_above_hull_meV_per_atom": 43, "cohesive_energy_eV_per_atom": 4.68, "band_gap_eV": 0.0, "states_at_fermi_level_per_eV_per_atom": 0.17, "unenhanced_sommerfeld_coefficient_mJ_per_K2_per_mol_of_atoms": 0.39, "density_g_per_cm3": 6.7, "volume_Å3_per_atom": 24.7, "magnetic_order": "ferromagnetic", "kind_of_order_is_decided_in_this_method": false, "net_moment_μB_per_formula_unit": 6.02, "formation_energy_with_spin_orbit_eV_per_atom": -1.113, "band_gap_with_spin_orbit_eV": 0.0, "states_at_fermi_level_with_spin_orbit_per_eV_per_atom": 0.22, "dimensions_of_bonding": 3, "is_polar": false, "nearest_neighbours_Å": {"Pt–S": 2.33, "Cm–S": 2.77, "Rb–S": 3.27}, "neighbours": {"Rb1": "8 S at 3.27 Å", "Rb2": "10 S (2 at 3.56, 4 at 3.66 and 4 at 3.67 Å)", "Pt1 and Pt2": "4 S at 2.33 to 2.35 Å [PtS₄ square, angles 85 to 94°]", "Cm": "6 S (4 at 2.77 and 2 at 2.80 Å) [distorted CmS₆ trigonal prism]", "S1 and S2": "2 Pt at 2.33 to 2.35 Å (84 to 86° apart), 1 Cm at 2.77 to 2.80 Å and 3 Rb at 3.27 to 3.67 Å"}, "shortest_distances_of_other_pairs_Å": {"Pt–Pt": 3.13, "Pt–Cm": 3.33, "Rb–Pt": 3.96}, "lowest_mixture_of_other_formulas": [{"formula": "RbPt2S3", "space_group": "R-3m", "share_of_atoms": 0.5, "formation_energy_eV_per_atom": -0.793, "structure_is_by_analogy": true}, {"formula": "RbCmS2", "space_group": "R-3m", "share_of_atoms": 0.333, "formation_energy_eV_per_atom": -2.06, "structure_is_by_analogy": true}, {"formula": "PtS", "space_group": "P4_2/mmc", "share_of_atoms": 0.167, "formation_energy_eV_per_atom": -0.518, "structure_is_from": "the Materials Project"}], "energy_above_that_mixture_meV_per_atom": 43}, "notes_on_the_results": {"notes": ["The states at the Fermi level are averaged over about 0.1 eV. Its bands overlap so little that this average may be what gives it most of them, so they and the Sommerfeld coefficient are only rough.", "Another state ties with parallel spins, which are shown by convention.", "Through its 4 S, each Pt shares edges with 2 Pt and 2 Cm. Through its 6 S, Cm shares edges with 6 Pt. That count leaves out Rb.", "The formation energy is relative to bcc Rb, fcc Pt, antiferromagnetic distorted double hcp Cm and orthorhombic S₈.", "The magnetic order is undecided, since the lowest states are too close to rank with confidence.", "Any gap is under 0.05 eV, as the valence and conduction bands touch or nearly do.", "With spin–orbit coupling any gap is at most 0.02 eV.", "Its bands, in r²SCAN+rVV10, touch or overlap only slightly, and that functional can close a real gap.", "r²SCAN+rVV10 can choose the wrong magnetic order in a metal."]}, "run_times": {"relaxation_and_ground_state": ["r²SCAN+rVV10 single point (24 atoms, 16 k-points, spin-polarised): 3.5 min on 4 vCPUs (Intel Xeon).", "r²SCAN+rVV10 single point, 17 runs (spin-polarised): from 52 s (24 atoms, 72 k-points, light settings) to 17 min (48 atoms, 128 k-points) on 16 vCPUs, summing to 77 min.", "r²SCAN+rVV10 single point, 2 runs (96 atoms, spin-polarised): 6.8 min (32 k-points, light settings) and 38 min (64 k-points) on 32 vCPUs (Intel Xeon).", "r²SCAN+rVV10 relaxation, 4 runs (spin-polarised): from 1.7 min (24 atoms, 72 k-points, 2 steps) to 62 min (96 atoms, 12 k-points, 6 steps) on 16 vCPUs (Intel Xeon), summing to 77 min.", "r²SCAN+rVV10 single point with band energies, 3 runs (24 atoms, 256 k-points, spin-polarised): from 3.3 min (bands at 17 k-points) to 4.0 min (bands at 72 k-points) on 16 vCPUs (Intel Xeon), summing to 11 min.", "r²SCAN+rVV10 single point with density of states (24 atoms, 32 k-points, 256-point k-mesh for the density of states, spin-polarised): 2.3 min on 16 vCPUs (Intel Xeon).", "r²SCAN+rVV10+SOC single point with density of states (24 atoms, 32 k-points, 256-point k-mesh for the density of states): 16 min on 16 vCPUs (Intel Xeon).", "r²SCAN+rVV10+SOC single point with band energies (24 atoms, 32 k-points, bands at 15 k-points): 8.6 min on 16 vCPUs (Intel Xeon).", "Together these used 75 vCPU-hours."]}}